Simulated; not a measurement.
{"formula": "BaTiO3", "space_group": "Pm-3m", "property": "the elastic constants, and the bulk, shear and Young's moduli", "method": {"name": "small strains, starting from the crystal as relaxed in r²SCAN+rVV10", "program": "our DFT code", "run_in": "r²SCAN+rVV10", "as_run": ["Our DFT code strained the relaxed crystal, in r²SCAN+rVV10."], "in_general": "The cell is strained slightly along each independent direction, its atoms are relaxed, and the elastic constants are read from the stresses, in the ground state's own method and magnetic order. The moduli are Hill's means for a dense polycrystal at 0 K. They say how a perfect crystal gives at first, and nothing of when it yields or breaks. Our DFT code, VASP or ABINIT gives the forces and stresses, and our own scripts fit the constants to them. Outside our DFT code they also relax the atoms, and they correct VASP's stress for its cutoff."}, "notes": ["Our DFT code strained the relaxed crystal, in r²SCAN+rVV10."], "values": {"bulk_modulus_in_GPa": 186, "shear_modulus_in_GPa": 122, "Young's_modulus_in_GPa": 301}, "structure": {"cell": {"a": 3.983}, "sites": [["Ba", "1a", 0, 0, 0], ["Ti", "1b", 0.5, 0.5, 0.5], ["O", "3c", 0, 0.5, 0.5]], "relaxed_in": "r²SCAN+rVV10", "starting_structure": "a calculated one from the Materials Project"}, "notes_on_the_results": {"notes": ["Elastic constants in GPa (atoms relaxed under strains of about 1%): C₁₁ = 327, C₁₂ = 116, C₄₄ = 135.", "A polycrystal, by Hill's mean: bulk modulus 186 GPa, shear modulus 122 GPa, Young's modulus 301 GPa, Poisson's ratio 0.23."]}, "run_times": {"this_calculation": ["Our DFT code, r²SCAN+rVV10 relaxation in a fixed cell for the elastic constants, 2 runs (5 atoms, 250 k-points, 1 step): 5 to 6 s each on 4 vCPUs (AMD EPYC)."]}}